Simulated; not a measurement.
{"formula": "PtIn", "space_group": "P6_3/mmc", "property": "electric field gradients and quadrupole couplings", "method": {"name": "r²SCAN", "program": "dft", "known_error": "These runs use's own PAW data, which differ from the ground state's."}, "notes": ["The gradients are for atoms at rest. Vzz is the tensor's principal value of largest size. A coupling is the size of eQVzz/h, for the isotope's tabulated quadrupole moment Q (Stone, IAEA, INDC(NDS)-0833, 2021).", "Spin–orbit coupling is left out, which can move the gradients at and beside Pt and In. In our tests it moved some heavy elements' by next to nothing, and Bi's in Bi₂Se₃ by over half.", "We haven't compared a gradient at Pt with measurement, so the known error doesn't cover it."], "caution": "Some of these results are doubtful; see the notes after them.", "structure": {"cell": {"a": 4.104, "c": 5.576}, "sites": [["Pt", "2a", 0, 0, 0], ["In", "2c", "1/3", "2/3", 0.25]], "relaxed_in": "r²SCAN", "starting_structure": "a calculated one from the Open Quantum Materials Database"}, "values": {"sites": {"Pt": {"Vzz_1e21_V_per_m2": -39.1, "asymmetry": 0.0, "Vzz_axis": "along c (towards a neighbouring Pt)"}, "In": {"Vzz_1e21_V_per_m2": 8.29, "asymmetry": 0.0, "isotope": "115In", "quadrupole_coupling_size_MHz": 155, "highest_NQR_line_MHz": 25.8}}}, "ground_state": {"method": "r²SCAN", "program": "dft", "energy_above_hull_meV_per_atom": 0, "magnetic_order": "none"}, "notes_on_the_results": {"notes": ["By Löwdin's projections in the DFT code, Pt's d orbitals hold 9.11 electrons, and dxy + dx²−y² − (dxz + dyz)/2 − dz² is +0.10, with z along the axis of Vzz. These counts move charge from anions to cations, so they compare only between sites with like neighbours, and to about 0.03 electron. A positive imbalance makes Vzz more positive, but uneven p orbitals, which aren't counted, often outweigh it.", "The gradient at Pt is what is left of large parts that cancel.", "At In, a coarser mesh of k-points may change the gradient by up to a quarter, or by 0.04 × 10²¹ V/m² where it is small."]}, "run_times": {"this_property": ["r²SCAN single point with electric field gradients (4 atoms, 14,580 k-points): 1.7 min on 4 vCPUs (Intel Xeon).", "r²SCAN single point with electric field gradients on a coarser k-mesh as a check (4 atoms, 6,000 k-points): 12 s on 4 vCPUs (Intel Xeon).", "r²SCAN single point (4 atoms, 3,072 k-points): 13 s on 4 vCPUs (AMD EPYC).", "Together these used 8.5 vCPU-minutes."]}}